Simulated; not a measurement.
{"formula": "Zr3Mn2Pd", "space_group": "P4/mmm", "property": "magnetocrystalline anisotropy and orbital moments", "method": {"name": "r²SCAN with spin–orbit coupling, in the projected form, by second variation, summed by tetrahedra", "program": "dft", "known_error": "On 20 ferromagnetic metals in our tests, given their measured structures and orders, it had the measured easy direction for 16 and the anisotropy constant within a factor of two for 10, but another order can reverse its sign. r²SCAN has no unique form for spins that can tilt. On 60 random magnets with small cells, in the DFT code but with smearing, older PAW data and coarser k-meshes, the spin–orbit part in its multicollinear form, which we trust less, differed from the projected form's by a median of 21%, and had the other sign for 6. In the projected form, second variation came within 10% of self-consistent runs for 56 of the 58 of those that had both."}, "notes": ["The anisotropy field is 2K/M, the magnetic hardness is √(K/μ₀M²), and the bound on the energy product is for a coercivity as large as that field.", "The anisotropy is for 0 K, and includes the dipolar energy. We haven't tested the orbital moments against measurements.", "An element's sites are numbered as they come in the structure.", "The remaining notes are on the crystal's structure and ground state.", "r²SCAN can give a metal moments that are too large, or that the real one lacks, and can choose the wrong order.", "r²SCAN's large moments on Mn made several metals' volumes over 5% too large in our tests."], "values": {"anisotropy_constant_MJ_per_m3": 0.51, "anisotropy_energy_meV_per_magnetic_atom": 0.18, "easy_axis": "c", "direction_is_clear_of_the_k_point_error": true, "anisotropy_field_T": 2.7, "magnetic_hardness_parameter": 1.71, "bound_on_the_energy_product_kJ_per_m3": 43, "spin_magnetisation_T": 0.47, "orbital_moments_μB": {"spins along c": {"Zr1": -0.032, "Zr2": -0.018, "Mn": -0.005, "Pd": 0.003}, "spins along a": {"Zr1": -0.019, "Zr2": -0.01, "Mn": 0.0, "Pd": 0.009}}}, "structure": {"cell": {"a": 3.177, "c": 11.171}, "sites": [["Zr", "1a", 0, 0, 0], ["Zr", "2g", 0, 0, 0.3357], ["Mn", "2h", 0.5, 0.5, 0.1712], ["Pd", "1d", 0.5, 0.5, 0.5]], "relaxed_in": "r²SCAN", "starting_structure": "a calculated one from the Alexandria database"}, "ground_state": {"method": "r²SCAN", "program": "dft", "energy_above_hull_meV_per_atom": 94, "magnetic_order": "ferrimagnetic"}, "notes_on_the_results": {"notes": ["Spin–orbit coupling is added to the collinear state by second variation. In r²SCAN the spin moments within atomic spheres are Zr1 −0.66, Zr2 −0.53, Mn 3.66, Pd −0.08 μB. The magnetic atoms are taken to be those of Mn.", "The easy axis is c. Spins at right angles to it, along a, cost 0.179 meV per magnetic atom more, so K = 0.51 MJ/m³, to within about 0.02 from the k-points and how they are summed.", "In meV per magnetic atom, the energy along a less that along c is made of +0.253 from spin–orbit coupling in second variation with smearing, +0.007 from removing the smearing and −0.081 from the dipolar fields between the atoms (without a sample's shape). Half the change in each element's spin–orbit energy is Zr +0.261, Mn −0.044, Pd +0.031. That splits what two elements cause together equally between them, and would add up to the first part if second order were exact.", "Orbital moments are means over a site's atoms, projected on orthogonalised (Löwdin) atomic orbitals, in second variation, and positive where parallel to the atom's spin.", "The dipolar part is summed over the spin density of the run without spin–orbit coupling. It leaves out each atom's field on itself, taking an atom to be all the points that lie nearest to it.", "In its projected form, r²SCAN sees the spin density only along the direction that is being tested, so a tilt of the spins away from that direction has no exchange field.", "The finest k-mesh has 3,456 points. The directions' energies are summed on it by tetrahedra, which have no smearing but converge more slowly with the k-mesh. The density, the spin and orbital moments and the elements' shares have a Gaussian smearing of 0.1 eV. The PAW data and the cutoff, of 528 eV, are the defaults of the DFT code."]}, "run_times": {"this_property": ["r²SCAN single point (6 atoms, 432 k-points, spin-polarised): 13 s on 4 vCPUs (Intel Xeon).", "NumPy and SciPy, dipolar sum over the spin density: 2 s on 4 vCPUs (Intel Xeon).", "r²SCAN single point with force-theorem magnetic anisotropy, continued from the converged state (6 atoms, 432 k-points, 3,456-point k-mesh for the non-self-consistent bands, spin-polarised): 99 s on 4 vCPUs (Intel Xeon).", "Together these used 7.6 vCPU-minutes."]}}